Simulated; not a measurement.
{"formula": "SrCaZn4", "space_group": "F-43m", "property": "electric field gradients and quadrupole couplings", "method": {"name": "r²SCAN", "program": "dft", "known_error": "In our tests on 74 crystals, 83 quadrupole couplings of various elements lay typically 10% from the measured ones, and within 25% four times in five, though small ones can be far off."}, "notes": ["The gradients are for atoms at rest. Vzz is the tensor's principal value of largest size. A coupling is the size of eQVzz/h, for the isotope's tabulated quadrupole moment Q (Stone, IAEA, INDC(NDS)-0833, 2021)."], "caution": "The crystal's structure or ground state is in some doubt; see the notes after the results.", "structure": {"cell": {"a": 7.95}, "sites": [["Sr", "4a", 0, 0, 0], ["Ca", "4c", 0.25, 0.25, 0.25], ["Zn", "16e", 0.6244, 0.6244, 0.6244]], "relaxed_in": "r²SCAN", "starting_structure": "a calculated one from the Alexandria database"}, "values": {"sites": {"Sr": {"Vzz_1e21_V_per_m2": 0.0}, "Ca": {"Vzz_1e21_V_per_m2": 0.0}, "Zn": {"Vzz_1e21_V_per_m2": 0.7, "asymmetry": 0.0, "Vzz_axis": "along ⟨111⟩", "isotope": "67Zn", "quadrupole_coupling_size_MHz": 2.06, "highest_NQR_line_MHz": 0.619}}}, "ground_state": {"method": "r²SCAN", "program": "dft", "energy_above_hull_meV_per_atom": 69, "magnetic_order": "none"}, "notes_on_the_results": {"notes": ["Among the atoms of Zn, Vzz lies along 4 different directions.", "The remaining notes are on the crystal's structure and ground state.", "Another structure of this formula, one from Alexandria in space group Imm2, lies 60 meV per atom below the crystal."]}, "run_times": {"this_property": ["r²SCAN single point with electric field gradients, 2 runs (6 atoms): 12 s (12×12×12 k-mesh) and 25 s (15×15×15 k-mesh) on 4 vCPUs (Intel Xeon)."]}}